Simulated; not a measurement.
{"formula": "AlAsS4", "space_group": "I-4", "property": "effective masses", "method": {"name": "r²SCAN+rVV10 without spin–orbit coupling or phonons, as the bare bands' conductivity masses, averaged over each edge's carriers at 300 K", "program": "The DFT code and BoltzTraP2 26.3.1", "known_error": "In our tests against HSE06 with spin–orbit coupling, r²SCAN's mean masses were 8% off for the electrons of 12 semiconductors and 13% off for the holes of nine, which were mostly too light."}, "notes": ["A carrier's mass is the harmonic mean over directions.", "The distance to the next band is the least at one k-point, among the states within 0.1 eV of the edge.", "Coordinates of k are in the reciprocal axes of the conventional cell.", "The remaining notes are on the crystal's structure and ground state.", "The gap in r²SCAN+rVV10 is typically 20 to 30% too narrow, by our tests."], "structure": {"cell": {"a": 5.581, "c": 8.996}, "sites": [["Al", "2a", 0, 0, 0], ["As", "2c", 0, 0.5, 0.25], ["S", "8g", 0.235, 0.2663, 0.1214]], "relaxed_in": "r²SCAN+rVV10", "starting_structure": "a calculated one from the Alexandria database"}, "values": {"electron_mass_mₑ": 0.7, "electron_masses_by_direction_mₑ": {"in the ab plane": 0.82, "along c": 0.54}, "electron_density_of_states_mass_mₑ": 0.69, "effective_density_of_conduction_states_at_300_K_per_cm3": 1.4e+19, "conduction_bottom_at": "zone-boundary point k = (0, 0, 1)", "distance_to_the_next_conduction_band_eV": 1.8, "hole_mass_mₑ": 1.6, "hole_masses_by_direction_mₑ": {"in the ab plane": 1.6, "along c": 1.8}, "hole_density_of_states_mass_mₑ": 4.6, "effective_density_of_valence_states_at_300_K_per_cm3": 2.5e+20, "valence_top_at": "near k = (0.62, 0.02, 0)", "distance_to_the_next_valence_band_eV": 0.25}, "ground_state": {"method": "r²SCAN+rVV10", "program": "dft", "energy_above_hull_meV_per_atom": 80, "magnetic_order": "none"}, "run_times": {"this_property": ["r²SCAN+rVV10 single point with band energies, 2 runs (6 atoms, 4×4×4 k-mesh): 5 s (bands at 1 k-point) and 10 s (bands at 67 k-points) on 4 vCPUs (Intel Xeon).", "r²SCAN+rVV10 single point with band energies, 4 runs (6 atoms, 4×4×4 k-mesh): from 8 s (bands at 251 k-points) to 14 s (bands at 320 k-points) on 16 vCPUs (Intel Xeon), summing to 40 s.", "BoltzTraP2, band interpolation and Boltzmann transport (6 atoms, 4 bands, 562 irreducible k-points): 11 s on 4 vCPUs (AMD EPYC).", "Together these used 12 vCPU-minutes."]}}